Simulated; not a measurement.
{"formula": "Cs2NaCrBr6", "space_group": "P-3m1", "property": "relaxed structure and formation energy", "method": {"name": "r²SCAN+U+rVV10 (U = 1 eV on Cr)", "program": "dft", "known_error": "On oxides and halides with a U in our tests, it missed measured formation enthalpies by 0.03 eV per atom and volumes by 2% on average. Its competing phases and elements may have used any of our builds. Put on one zero, their energies agreed within 0.13 meV per atom in nine of ten, but about one magnetic run in fifty ended in another state."}, "notes": ["A learned potential took the relaxation's first steps, and DFT finished it. No distortion of lower symmetry was looked for, except any that an order of spins or orbitals brings, so the crystal may be unstable against one.", "The hull is built from a list of measured and predicted phases of these elements, in the same method. Most of those were relaxed by a learned potential and then loosely by DFT, which in a few left the potential's cell as it was.", "The energies of the metals with a U, and of O₂, F₂ and Cl₂, each have a shift that is fitted to measured formation enthalpies.", "The formation energy is relative to bcc Cs, bcc Na, Cr's fitted energy and solid Br₂.", "Our list of phases has no other structure of this formula, so none was compared.", "Its gap is called direct or indirect in the zone of the magnetic cell, which is twice as large as the crystal's primitive cell and folds its bands.", "In our tests on five chlorides and bromides, the gap in r²SCAN with a U was up to 1.5 eV too narrow.", "r²SCAN+U+rVV10 can choose the wrong magnetic order, or give one to a crystal that really has none."], "structure": {"cell": {"a": 7.485, "c": 6.69}, "sites": [["Cs", "2d", "1/3", "2/3", 0.2581], ["Na", "1a", 0, 0, 0], ["Cr", "1b", 0, 0, 0.5], ["Br", "6i", 0.1616, 0.8384, 0.7154]], "relaxed_in": "r²SCAN+U+rVV10 (U = 1 eV on Cr)", "before_relaxation": {"source": "a calculated one, made by putting other elements into a structure from the Materials Project or the Crystallography Open Database and relaxing it with the learned potential PET-OMat", "space_group": "P-3m1", "cell": {"a": 7.796, "c": 7.072}, "sites": [["Cs", "2d", "1/3", "2/3", 0.2987], ["Na", "1a", 0, 0, 0], ["Cr", "1b", 0, 0, 0.5], ["Br", "6i", 0.1543, 0.8457, 0.7083]]}}, "values": {"formation_energy_eV_per_atom": -1.623, "energy_above_hull_meV_per_atom": 6, "band_gap_eV": 2.19, "gap_is_direct": false, "least_direct_gap_eV": 2.27, "density_g_per_cm3": 4.2, "volume_Å3_per_atom": 32.46, "magnetic_order": "antiferromagnetic", "kind_of_order_is_decided_in_this_method": true, "net_moment_μB_per_formula_unit": 0.0, "dimensions_of_bonding": 3, "is_polar": false, "nearest_neighbours_Å": {"Cr–Br": 2.54, "Na–Br": 2.83, "Cs–Br": 3.75}, "neighbours": {"Cs": "12 Br (6 at 3.75, 3 at 3.78 and 3 at 4.26 Å) [CsBr₁₂ anticuboctahedron]", "Na": "6 Br at 2.83 Å [NaBr₆ octahedron, angles 80 to 100°]", "Cr": "6 Br at 2.54 Å [CrBr₆ octahedron]", "Br": "1 Cr at 2.54 Å, 1 Na at 2.83 Å and 4 Cs (2 at 3.75, 1 at 3.78 and 1 at 4.26 Å)"}, "shortest_distances_of_other_pairs_Å": {"Na–Cr": 3.35}, "lowest_mixture_of_other_formulas": [{"formula": "Cs3Cr2Br9", "space_group": "P6_3/mmc", "share_of_atoms": 0.7, "formation_energy_eV_per_atom": -1.518, "structure_is_from": "the Materials Project"}, {"formula": "NaBr", "space_group": "Fm-3m", "share_of_atoms": 0.2, "formation_energy_eV_per_atom": -1.8, "structure_is_from": "the Materials Project"}, {"formula": "CsBr", "space_group": "Pm-3m", "share_of_atoms": 0.1, "formation_energy_eV_per_atom": -2.06, "structure_is_from": "the Materials Project"}], "energy_above_that_mixture_meV_per_atom": 6}, "notes_on_the_results": {"notes": ["Through its 6 Br, Na shares faces with 2 Cr. Through its 6 Br, Cr shares faces with 2 Na. That count leaves out Cs.", "Occupations of the d shells' natural orbitals, out of 1 for each spin, with U = 1 eV on Cr: Cr, majority 0.99 × 3, 0.42 × 2 and minority 0.25 × 2, 0.07 × 3."]}, "run_times": {"relaxation_and_ground_state": ["r²SCAN+U+rVV10 single point, 4 runs (spin-polarised): from 10 s (10 atoms, 36 k-points, light settings) to 29 s (10 atoms, 36 k-points) on 4 vCPUs, summing to 63 s.", "r²SCAN+U+rVV10 single point, 5 runs (spin-polarised): from 5 s (10 atoms, 144 k-points) to 12 s (20 atoms, 72 k-points) on 16 vCPUs (AMD EPYC), summing to 41 s.", "r²SCAN+U+rVV10 relaxation (10 atoms, 36 k-points, spin-polarised, 7 steps): 15 s on 16 vCPUs (Intel Xeon).", "r²SCAN+U+rVV10 single point (10 atoms, 36 k-points, light settings): 9 s on 4 vCPUs (AMD EPYC).", "r²SCAN+U+rVV10 single point with band energies, 2 runs (20 atoms, 72 k-points, spin-polarised): 46 s (bands at 46 k-points) and 54 s (bands at 27 k-points) on 16 vCPUs (Intel Xeon).", "Together these used 46 vCPU-minutes."]}}